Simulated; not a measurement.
{"formula": "Mg2Ga2Se4S", "space_group": "P-3m1", "property": "electric field gradients and quadrupole couplings", "method": {"name": "r²SCAN+rVV10", "program": "dft", "known_error": "In our tests on 74 crystals, 83 quadrupole couplings of various elements lay typically 10% from the measured ones, and within 25% four times in five, though small ones can be far off."}, "notes": ["The gradients are for atoms at rest. Vzz is the tensor's principal value of largest size. A coupling is the size of eQVzz/h, for the isotope's tabulated quadrupole moment Q (Stone, IAEA, INDC(NDS)-0833, 2021). A site's number counts its element's sites in the structure's order.", "The remaining notes are on the crystal's structure and ground state.", "The gap in r²SCAN+rVV10 is typically 20 to 30% too narrow, by our tests."], "structure": {"cell": {"a": 3.838, "c": 15.874}, "sites": [["Mg", "2d", "1/3", "2/3", 0.0936], ["Ga", "2d", "1/3", "2/3", 0.6725], ["Se", "2d", "1/3", "2/3", 0.3966], ["Se", "2d", "1/3", "2/3", 0.8175], ["S", "1a", 0, 0, 0]], "relaxed_in": "r²SCAN+rVV10", "starting_structure": "a calculated one, made by putting other elements into a structure from the Materials Project or the Crystallography Open Database and relaxing it with the learned potential PET-OMat"}, "values": {"sites": {"Mg": {"Vzz_1e21_V_per_m2": 0.074, "asymmetry": 0.0, "isotope": "25Mg", "quadrupole_coupling_size_MHz": 0.357, "highest_NQR_line_MHz": 0.107}, "Ga": {"Vzz_1e21_V_per_m2": -6.21, "asymmetry": 0.0, "Vzz_axis": "along c (towards a neighbouring Se)", "isotope": "69Ga", "quadrupole_coupling_size_MHz": 25.7, "highest_NQR_line_MHz": 12.8}, "Se1": {"Vzz_1e21_V_per_m2": -15.4, "asymmetry": 0.0}, "Se2": {"Vzz_1e21_V_per_m2": 30.9, "asymmetry": 0.0}, "S": {"Vzz_1e21_V_per_m2": -2.04, "asymmetry": 0.0, "isotope": "33S", "quadrupole_coupling_size_MHz": 3.43, "highest_NQR_line_MHz": 1.72}}}, "ground_state": {"method": "r²SCAN+rVV10", "program": "dft", "energy_above_hull_meV_per_atom": 21, "magnetic_order": "none"}, "notes_on_the_results": {"notes": ["By Löwdin's projections, Ga's p orbital along the axis of Vzz holds 0.60 electrons, and the two across it 0.55 each on average. These counts move charge from anions to cations, so they compare only between sites with like neighbours, and to about 0.03 electron. In our tests an imbalance of under 0.2 electron followed the gradient poorly."]}, "run_times": {"this_property": ["r²SCAN+rVV10 single point with electric field gradients (9 atoms, 225 k-points): 16 s on 4 vCPUs (AMD EPYC).", "r²SCAN+rVV10 single point (9 atoms, 225 k-points): 18 s on 4 vCPUs (AMD EPYC).", "Together these used 2.3 vCPU-minutes."]}}